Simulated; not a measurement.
{"formula": "ZnMnO2", "space_group": "I-42d", "property": "dielectric response", "method": {"name": "r²SCAN+U (U = 1.7 eV on Mn) finite displacements for the vibrations and the Born charges, by forces and Berry phases, and HSE06 perturbation theory for the electronic permittivity, at 0 K, in its magnetic order", "program": "dft", "known_error": "In our tests of this method on magnetic insulators in which HSE06 gave a value, most of them with a U, the electronic permittivity was typically 5% from the measured one (12 crystals, whose mean errors reached 10%), and the static one typically 7% (15, many measured at room temperature, whose mean errors reached 21%)."}, "notes": ["Perturbation theory here doesn't take r²SCAN with spin, so the electronic permittivity is HSE06's, on the same structure.", "The indices and the reflectance, at normal incidence, hold well below the gap and above the vibrations, and the polarisability is by Clausius and Mossotti's relation. A single permittivity is a mean over directions, and the single index and the reflectance follow from the mean electronic permittivity. The principal indices are listed lowest first, and the birefringence is their spread.", "Tensors have x along a and y in the plane of a and b, and a Born tensor is that of the atom at its site's listed position, with a row for each direction of the field.", "The listed frequencies are harmonic, at Γ and transverse, with each degenerate set given once. Stability away from Γ wasn't calculated.", "The static permittivity is for a cell that keeps its shape, so it leaves out any part from a piezoelectric strain.", "The remaining notes are on the crystal's structure and ground state.", "In our tests on oxides of divalent Mn or Ni, the gap in r²SCAN with a U was mostly too narrow, by up to 1.8 eV.", "r²SCAN+U can choose the wrong magnetic order, or give one to a crystal that really has none."], "caution": "Some of these results are doubtful; see the notes after them.", "values": {"static_permittivity": 8.44, "electronic_permittivity": 3.93, "ionic_permittivity": 4.52, "refractive_index": 1.98, "principal_refractive_indices": [1.98, 1.98, 1.983], "birefringence": 0.003, "reflectance_below_the_gap": 0.108, "electronic_polarisability_Å3_per_formula_unit": 5.9, "static_permittivity_tensor": [[8.48, 0, 0], [0, 8.48, 0], [0, 0, 8.36]], "electronic_permittivity_tensor": [[3.92, 0, 0], [0, 3.92, 0], [0, 0, 3.93]], "born_charges_e": [{"site": "Zn", "mean": 2.1, "tensor": [[2.1, -0.03, 0], [0.03, 2.1, 0], [0, 0, 2.1]]}, {"site": "Mn", "mean": 2.08, "tensor": [[2.12, 0.06, 0], [-0.06, 2.12, 0], [0, 0, 2.01]]}, {"site": "O", "mean": -2.09, "tensor": [[-2.12, 0, 0], [0, -2.1, 0.03], [0, 0.01, -2.06]]}], "infrared_active_frequencies_cm-1": [124, 146, 150, 249, 386, 391, 439, 467, 480], "permittivity_that_each_adds": [0.01, 0.0, 0.02, 0.0, 1.47, 3.01, 0.0, 0.0, 0.0], "other_optical_frequencies_cm-1": [138, 257, 479, 489, 503, 530], "highest_polar_longitudinal_frequency_cm-1": 575}, "structure": {"cell": {"a": 4.67, "c": 9.179}, "sites": [["Zn", "4a", 0, 0, 0], ["Mn", "4b", 0, 0, 0.5], ["O", "8d", 0.2356, 0.25, 0.125]], "relaxed_in": "r²SCAN+U (U = 1.7 eV on Mn)", "starting_structure": "a calculated one from the Open Quantum Materials Database"}, "ground_state": {"method": "r²SCAN+U", "program": "dft", "energy_above_hull_meV_per_atom": 15, "magnetic_order": "antiferromagnetic"}, "notes_on_the_results": {"notes": ["Of the 4.52 that the ions add to the mean permittivity, 3.01 comes from the vibration at 391 cm⁻¹ (kinetic energy 79% O and 13% Mn) and 1.47 from that at 386 cm⁻¹ (79% O and 12% Mn). The polar vibrations' mean frequency, weighted by what each adds and taken over inverse squares, is 390 cm⁻¹. That leaves out those under 386 cm⁻¹, which together add only 0.03.", "The lowest optical vibration's kinetic energy is 56% Mn, 30% Zn and 14% O, and the highest one's 100% O.", "Where the gap without exact exchange is narrow or closed, as it is here, HSE06's electronic permittivity can be far off.", "Whether it has a gap depends on its magnetic state, since it is a metal in at least one other that was tried.", "For comparison, the crystal was relaxed again and calculated wholly in PBEsol, with a U of 3.9 eV on Mn. Its volume there is the same. Its gap on the k-mesh is then 0.90 eV. That gives a mean electronic permittivity of 5.03 and a static one of 9.69, with the lowest vibration at 123 cm⁻¹. That relaxation, and any run in PBEsol with phonons or Berry phases, count in this record's times, but not in its values."]}, "run_times": {"this_property": ["r²SCAN+U finite-difference Γ-point phonons with their ground state (8 atoms, 245 k-points, spin-polarised): 81 s on 16 vCPUs (AMD EPYC).", "r²SCAN+U single point with Berry-phase polarisation (8 atoms, 8×8×8 k-mesh, spin-polarised): 19 s on 4 vCPUs (AMD EPYC).", "r²SCAN+U single point with Berry-phase polarisation, 7 runs (8 atoms, 8×8×8 k-mesh, spin-polarised): 13 to 23 s each on 16 vCPUs (AMD EPYC), summing to 2.2 min.", "HSE06 single point (8 atoms, 75 k-points, spin-polarised): 19 s on 16 vCPUs (AMD EPYC).", "HSE06 DFPT permittivity and Born charges with their ground state (8 atoms, 75 k-points, further k-points of its own for the field's response, spin-polarised): 7.2 min on 16 vCPUs (AMD EPYC).", "PBEsol+U single point, 3 runs (8 atoms, spin-polarised): from 6 s (5×5×5 k-mesh) to 13 s (8×8×8 k-mesh) on 4 vCPUs (AMD EPYC), summing to 29 s.", "PBEsol+U relaxation (8 atoms, 200 k-points, spin-polarised, 4 steps): 13 s on 4 vCPUs (AMD EPYC).", "PBEsol+U single point with band energies, 2 runs (8 atoms, 400 k-points, spin-polarised): 13 s (bands at 3 k-points) and 19 s (bands at 150 k-points) on 4 vCPUs (AMD EPYC).", "PBEsol+U DFPT Γ-point phonons, permittivity and Born charges with their ground state (8 atoms, 245 k-points, 9×9×9 k-mesh for the density and further k-points of its own for the field's response, spin-polarised): 74 s on 16 vCPUs (AMD EPYC).", "Together these used 3.4 vCPU-hours."]}}